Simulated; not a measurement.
{"formula": "Ba2CeCu2Se5", "space_group": "C2/m", "property": "relaxed structure and formation energy", "method": {"name": "r²SCAN+rVV10", "program": "dft", "known_error": "On compounds with a large volume per atom in our tests, it missed measured formation enthalpies by 0.06 eV per atom and volumes by 1.7% on average. Its competing phases and elements may have used any of our builds. Put on one zero, their energies agreed within 0.13 meV per atom in nine of ten, but about one magnetic run in fifty ended in another state."}, "notes": ["A learned potential took the relaxation's first steps, and DFT finished it. No distortion of lower symmetry was looked for, except any that an order of spins or orbitals brings, so the crystal may be unstable against one.", "The hull is built from a list of measured and predicted phases of these elements, in the same method. Most of those were relaxed by a learned potential and then loosely by DFT, which in a few left the potential's cell as it was.", "In our tests the cohesive energies of 22 transition metals missed by 0.4 eV per atom on average, and a compound carries its elements' errors in proportion.", "A label such as Se1 counts that element's sites, in the structure's order.", "The formation energy is relative to bcc Ba, fcc Ce, fcc Cu and trigonal Se.", "Our list of phases has no other structure of this formula, so none was compared.", "r²SCAN leaves the 4f electron of trivalent Ce at the Fermi level, which can make an insulator a metal. A partly filled 4f shell has several states in r²SCAN, and a calculation can end in one that is up to 0.1 eV per atom above the lowest.", "r²SCAN+rVV10 puts Cu's and Ag's filled d levels too high, so such a compound's gap is typically 0.6 to 1.1 eV too narrow, and can close."], "caution": "Some of these results are doubtful; see the notes after them.", "structure": {"cell": {"a": 14.029, "b": 4.232, "c": 9.673, "beta": 115.76}, "sites": [["Ba", "4i", 0.176, 0, 0.6983], ["Ce", "2a", 0, 0, 0], ["Cu", "4i", 0.4482, 0, 0.7092], ["Se", "2d", 0, 0.5, 0.5], ["Se", "4i", 0.1474, 0, 0.3137], ["Se", "4i", 0.3829, 0, 0.0638]], "relaxed_in": "r²SCAN+rVV10", "before_relaxation": {"source": "a guess, made by putting other elements into another crystal's structure, and relaxing or resizing it with learned potentials", "space_group": "C2/m", "cell": {"a": 14.2, "b": 4.26, "c": 9.793, "beta": 115.88}, "sites": [["Ba", "4i", 0.1769, 0, 0.6989], ["Ce", "2a", 0, 0, 0], ["Cu", "4i", 0.4484, 0, 0.7074], ["Se", "2d", 0, 0.5, 0.5], ["Se", "4i", 0.1466, 0, 0.3141], ["Se", "4i", 0.3844, 0, 0.0668]]}}, "values": {"formation_energy_eV_per_atom": -1.649, "energy_above_hull_meV_per_atom": 0, "cohesive_energy_eV_per_atom": 4.71, "band_gap_eV": 0.27, "gap_is_direct": false, "least_direct_gap_eV": 0.37, "density_g_per_cm3": 6.01, "volume_Å3_per_atom": 25.86, "magnetic_order": "none", "dimensions_of_bonding": 3, "is_polar": false, "nearest_neighbours_Å": {"Cu–Se": 2.43, "Ce–Se": 2.83, "Ba–Se": 3.18}, "neighbours": {"Ba": "8 Se at 3.18 to 3.56 Å", "Ce": "6 Se (2 at 2.83 and 4 at 2.91 Å) and 4 Cu at 3.34 Å [CeSe₆ octahedron, angles 87 to 93°]", "Cu": "4 Se (2 at 2.43 and 2 at 2.46 Å) and 2 Ce at 3.34 Å [CuSe₄ tetrahedron, angles 103 to 118°]", "Se1": "2 Cu at 2.43 Å (180° apart) and 4 Ba at 3.18 Å", "Se2": "2 Cu at 2.46 Å (118° apart), 1 Ce at 2.83 Å and 3 Ba (2 at 3.30 and 1 at 3.56 Å)", "Se3": "1 Cu at 2.43 Å, 2 Ce at 2.91 Å and 3 Ba (1 at 3.47 and 2 at 3.48 Å)"}, "shortest_distances_of_other_pairs_Å": {"Ba–Cu": 3.77}, "lowest_mixture_of_other_formulas": [{"formula": "BaCeCuSe3", "space_group": "Pnma", "share_of_atoms": 0.6, "formation_energy_eV_per_atom": -1.835, "structure_is_by_analogy": true}, {"formula": "BaCuSe2", "space_group": "P4/nmm", "share_of_atoms": 0.4, "formation_energy_eV_per_atom": -1.32, "structure_is_by_analogy": true}], "energy_above_that_mixture_meV_per_atom": -20}, "notes_on_the_results": {"notes": ["With a gap as narrow as this crystal's, r²SCAN+rVV10 can put the wrong valley lowest, as it does in Ge.", "Through its 8 Se, Ba shares faces with 2 Ba, edges with 5 Ba, 3 Ce and 5 Cu, and corners with 2 Ba, 3 Ce and 3 Cu. Through its 6 Se, Ce shares edges with 6 Ba, 2 Ce and 4 Cu, and corners with 6 Ba. Through its 4 Se, Cu shares edges with 5 Ba and 2 Ce, and corners with 3 Ba and 3 Cu (Cu–Se–Cu 118 to 180°).", "The relaxed crystal is itself among the listed phases, one built by analogy with a form of Ba₂Cu₂USe₅.", "No lower state came from starting with parallel or opposed spins.", "The band gap is indirect, from Γ to the zone-boundary point k = (0.5, 0.5, 0). The least direct gap lies at the zone-boundary point k = (0, 0, 0.5). Here k is in the reciprocal axes of the conventional cell.", "Its Ce comes out tetravalent, with no moment, which is doubtful in a compound without N, O, F or Cl: in our tests Ce was trivalent in all 30 such compounds that had a gap and a measured structure, though most of their formulas ask for that. So the real crystal, if it exists, may have moments on Ce, and then a narrower gap or none, whatever the method's usual error."]}, "run_times": {"relaxation_and_ground_state": ["The learned potential PET-MAD, first guess at the structure, which DFT may not use (10 atoms): 12 s on 4 vCPUs (Intel Xeon).", "r²SCAN+rVV10 single point, 8 runs (10 atoms): from 9 s (54 k-points, light settings) to 27 s (144 k-points) on 4 vCPUs, summing to 1.9 min.", "r²SCAN+rVV10 single point, 5 runs: from 9 s (10 atoms, 192 k-points) to 16 s (20 atoms, 36 k-points, spin-polarised, light settings) on 16 vCPUs (AMD EPYC), summing to 67 s.", "r²SCAN+rVV10 relaxation (10 atoms, 81 k-points, 6 steps): 20 s on 16 vCPUs (Intel Xeon).", "r²SCAN+rVV10 single point with band energies, 2 runs (10 atoms, 108 k-points): 10 s (bands at 43 k-points) and 14 s (bands at 141 k-points) on 16 vCPUs (AMD EPYC).", "Together these used 38 vCPU-minutes."]}}